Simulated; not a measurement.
{"molecule": "GaH2(NH2)", "what": "The cross section and rate for the ionisation of amidodihydridogallium by electrons, with its polarisability, in the gas", "formula": "H4GaN", "ligands": {"NH2": "amido"}, "about": "Each species is calculated as one molecule in vacuum, in its lowest form found. Molecules are chosen to fill series, and some have never been made.", "series": ["The ions of MH2(NH2), in the gas", "The ions of Ga(NH2)X2, in the gas", "The ions of GaH2X, in the gas", "The ions of GaHₙ(NH2), in the gas", "The ions of GaH₃₋ₙ(NH2)ₙ, in the gas"], "method": {"structure": "The lowest form found of the neutral, a singlet, from starts that the learned potential OrbMol-v2 proposed. It was relaxed in ωB97X-D3(BJ), in PySCF.", "cross_section": "The binary-encounter-Bethe (BEB) model of Kim and Rudd (Phys. Rev. A 50, 3954), a formula with no fitted constant, on the binding and kinetic energies of Hartree–Fock orbitals from PySCF 2.15.1. Those are in def2-TZVP. The level with the largest share (100%) of the orbital that ωB97X-D3(BJ)'s ion lacks is moved to ωB97M-V's vertical ionisation energy, as is any that lies above that, and the others keep Hartree–Fock's energies, which are often too deep. The rates depend strongly on those levels, so they're rougher than the peak. It's the total over all the ions that a collision gives, but leaves out excitation followed by autoionisation. Orbitals of like energies are listed together. Atoms beyond Ne have that basis uncontracted, and SBKJC core potentials, after Huo and Kim (Chem. Phys. Lett. 319, 576). Ionisation from those cores is left out.", "on_G₀W₀'s_levels": "The same sum, on ωB97X-D3(BJ)'s orbitals in that basis, with their binding energies from PySCF's G₀W₀ (density-fitted, by analytic continuation), and with no level moved. Each estimates a band of the photoelectron spectrum, without spin–orbit coupling, though beyond about 20 eV a real band often breaks up into satellites. Levels that DFT puts deeper than 40 eV only keep DFT's energies, and are marked so. A level's make-up is Löwdin's, in the free atoms' orbitals.", "dipole_and_polarisability": "ωB97M-V without its VV10 term, in PySCF, with all electrons in x2c-TZVPPall and diffuse functions. The polarisability is the electronic part alone, from the dipole in small static fields."}, "checks_against_measurements": ["On 13 measured peak cross sections of main-group molecules (etchants, CO2 and halides of Si, Ga, Ge and Sn), BEB on Hartree–Fock's levels is off by a mean of 1.54 Å² (20.6%), and it misses the limits that were set beforehand (20% in values, 50% in their differences, and 85% of those with the right sign). Its mean signed error is -9.8%, and its largest is 3.71 Å². Its differences between related molecules are 38% off, and 10 of the 11 that are clearly not zero have the right sign. On those 13, BEB on G₀W₀'s levels is off by 22.7%, and misses the limits too. On 7 more (alcohols, oxides of nitrogen and C2H2), which are too few to judge, the two are off by 12.5% and 20.6%, or 16.1% and 19.5% with a rough value for SiMe4.", "The rates, and the cross sections away from the peak, aren't checked.", "On 240 measured photoelectron bands up to 20 eV, of 50 small closed-shell molecules with no metal (matched in order), G₀W₀ is off by a mean of 0.24 eV (1.6%) and at most 1.0 eV, which passes the limit of 3% that was set beforehand. On 58 measured first bands of closed shells, many with heavy atoms, G₀W₀ is off by a mean of 0.15 eV (1.3%) and at most 0.5 eV, which passes the limit of 3% that was set beforehand. Radicals' aren't checked.", "On 16 measured polarisabilities (of hydrides, halides, three metallocenes and OsO4), ωB97M-V is off by a mean of 0.31 Å³ (3.6%), which passes the limit of 6% that was set beforehand, as do its trends. It had no case like this one, so this counts as unchecked."], "vertical_ionisation_energy_eV": {"ωB97M-V": 9.8, "PBE0-D3(BJ)": 9.7, "r²SCAN-D4": 9.69, "B2GP-PLYP-D3(BJ)": 9.76, "CCSD(T)": 9.83}, "Hartree–Fock_orbitals_[binding_eV,kinetic_eV,electrons]": [[10.7, 39.8, 2, "moved to the ionisation energy"], [11.6, 21.7, 2], [13.0, 35.8, 2], [16.8, 28.5, 2], [17.4, 35.7, 2], [29.5, 107.4, 2], [31.6, 349.9, 8], [32.1, 293.9, 2], [122.8, 166.8, 6], [178.8, 88.6, 2], [422.5, 601.9, 2]], "BEB_cross_section_Å²": {"10 eV": 0.0226, "12 eV": 0.319, "15 eV": 1.14, "20 eV": 2.55, "30 eV": 4.48, "50 eV": 6.04, "70 eV": 6.39, "100 eV": 6.25, "200 eV": 5.11, "500 eV": 3.19, "1000 eV": 2.02}, "its_peak": {"eV": 75, "Å²": 6.4}, "BEB_rate_coefficient_for_Maxwellian_electrons_m³_per_s": {"kT = 2 eV": {"value": 1.8e-16, "with_the_methods'_highest_and_lowest_ionisation_energies": [1.8e-16, 1.9e-16]}, "kT = 3 eV": {"value": 1.5e-15, "with_the_methods'_highest_and_lowest_ionisation_energies": [1.5e-15, 1.5e-15]}, "kT = 5 eV": {"value": 9.2e-15, "with_the_methods'_highest_and_lowest_ionisation_energies": [9.2e-15, 9.4e-15]}, "kT = 10 eV": {"value": 4.6e-14, "with_the_methods'_highest_and_lowest_ionisation_energies": [4.6e-14, 4.7e-14]}}, "on_G₀W₀'s_levels": {"G₀W₀_levels_[binding_eV,kinetic_eV,electrons,make-up]": [[9.9, 41.2, 2, "90% N 2p"], [11.3, 24.2, 2, "64% H 1s, 32% Ga 4p"], [12.4, 41.8, 2, "39% N 2p, 33% H 1s"], [15.9, 29.1, 2, "39% Ga 4s, 33% N 2p"], [16.5, 37.1, 2, "64% N 2p, 32% H 1s"], [25.4, 277.0, 2, "73% Ga 3d"], [26.1, 351.1, 8, "99% Ga 3d"], [26.9, 123.9, 2, "48% N 2s, 27% Ga 3d"], [104.9, 165.7, 6, "100% Ga 3p", "DFT's"], [155.8, 87.9, 2, "99% Ga 3s", "DFT's"], [391.4, 601.4, 2, "100% N 1s", "DFT's"]], "BEB_cross_section_Å²": {"10 eV": 0.00974, "12 eV": 0.331, "15 eV": 1.19, "20 eV": 2.69, "30 eV": 4.71, "50 eV": 6.38, "70 eV": 6.75, "100 eV": 6.62, "200 eV": 5.47, "500 eV": 3.46, "1000 eV": 2.21}, "its_peak": {"eV": 76, "Å²": 6.76}, "BEB_rate_coefficient_for_Maxwellian_electrons_m³_per_s": {"kT = 2 eV": 1.9e-16, "kT = 3 eV": 1.5e-15, "kT = 5 eV": 9.7e-15, "kT = 10 eV": 4.8e-14}, "agreement": "Its first level, at 9.91 eV, is 1% above ωB97M-V's vertical ionisation energy. Its peak is 6% above that on Hartree–Fock's levels, and its rate at kT = 3 eV is 4% above theirs."}, "in_ωB97M-V": {"dipole_moment_D": 0.76, "mean_polarisability_Å³": 6.11}, "atoms_in_ωB97X-D3(BJ)_Å": "Ga 0.000 0.000 0.000; H 0.092 -1.309 -0.842; H 1.082 1.121 0.074; N -1.503 0.240 0.988; H -1.673 1.044 1.569; H -2.267 -0.414 1.019", "run_times": ["ωB97X-D3(BJ) relaxations of a neutral species, with its vibrations, and its single points in four functionals and with spin–orbit coupling, and its ions at that structure, its Hartree–Fock orbitals and its dipole in small fields, in PySCF (6 atoms): 97 s on 4 vCPUs (AMD EPYC).", "ωB97X-D3(BJ) single points of a neutral and its cation, with the neutral's Hartree–Fock orbitals and G0W0 levels, in PySCF (6 atoms): 21 s on 4 vCPUs (AMD EPYC)."]}